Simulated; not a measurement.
{"formula": "Y5Ir2Zn", "space_group": "I4/mcm", "property": "plasma frequency and Fermi velocity", "method": {"name": "r²SCAN", "program": "The DFT code and BoltzTraP2 26.3.1", "known_error": "In our tests on 28 metals, its plasma frequencies missed the measured ones by 13% in the median and were mostly too high, most of all in the magnets Fe and FeSn, at 1.7 and 2.6 times the measured."}, "notes": ["BoltzTraP2 interpolated the bands from 905 irreducible k-points. The sums over the Fermi surface are at 300 K, without spin–orbit coupling. The plasma frequency is Drude's, unscreened. All electrons are taken to have one mean free path λ, which isn't calculated. Correlations that make electrons heavier are left out."], "values": {"plasma_frequency_eV": 2.55, "rms_fermi_velocity_1e5_m_per_s": 3.0, "resistivity_times_mean_free_path_1e-16_ohm_m2": 24.4, "lowest_plasma_frequency_eV": 2.39, "highest_plasma_frequency_eV": 2.63, "resistivity_times_mean_free_path_along_best_axis_1e-16_ohm_m2": 23.4, "resistivity_times_mean_free_path_along_worst_axis_1e-16_ohm_m2": 26.5}, "structure": {"cell": {"a": 7.695, "c": 13.34}, "sites": [["Y", "4c", 0, 0, 0], ["Y", "16l", 0.1614, 0.6614, 0.1371], ["Ir", "8h", 0.3608, 0.8608, 0], ["Zn", "4a", 0, 0, 0.25]], "relaxed_in": "r²SCAN", "starting_structure": "a calculated one from the Alexandria database"}, "ground_state": {"method": "r²SCAN", "program": "dft", "energy_above_hull_meV_per_atom": 30, "magnetic_order": "none"}, "notes_on_the_results": {"notes": ["The plasma frequency is 2.63 eV in the ab plane and 2.39 along c, with a root mean square of 2.55. On their own k-mesh, these sums have 0.68 states per eV and atom at the Fermi level.", "The resistivity times λ is 23.4 × 10⁻¹⁶ Ω m² in the ab plane and 26.5 along c, with a harmonic mean of 24.4."]}, "run_times": {"this_property": ["r²SCAN single point with band energies, 9 runs (16 atoms, 5×5×5 k-mesh): from 6 s (bands at 27 k-points) to 52 s (bands at 320 k-points) on 16 vCPUs, summing to 3.6 min.", "BoltzTraP2, band interpolation and Boltzmann transport, 5 runs (16 atoms): from 2 s (9 bands, 27 irreducible k-points) to 7 s (11 bands, 905 irreducible k-points) on 4 vCPUs (Intel Xeon), summing to 16 s.", "Together these used 59 vCPU-minutes."]}}